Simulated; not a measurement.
{"formula": "LiPrO2", "space_group": "P2_1/c", "property": "lattice thermal conductivity", "of": {"temperature_K": 300}, "method": {"name": "the phonons' Boltzmann equation with three-phonon, four-phonon and isotope scattering, and wave-like tunnelling between branches, on forces from r²SCAN", "program": "Our DFT code, phono3py 4.13 and FourPhonon 1.3, with our own scripts for the force constants", "known_error": "In our test of r²SCAN near 300 K on 7 crystals with such strongly damped phonons, it was typically a factor of 1.4 from the measured value, and mostly too low."}, "notes": ["The crystal is taken as perfectly ordered, and any mixing of its elements on one kind of site, as in a solid solution, would usually lower the conductivity, and greatly if their masses differ widely.", "The conductivity is a mean over directions, for the perfect lattice as it is at 0 K, whether or not that survives to this temperature.", "The force constants were fitted to the forces in 86 randomly displaced supercells, with Born charges found by perturbation theory in our DFT code with r²SCAN.", "The strongest bonds set the cubic forces' share, which says little of a loosely held atom.", "The carriers' medians are weighted by the heat that each mode carries, and that of the free path needn't be the product of the other two. These medians follow whichever modes still carry the heat, so more scattering can raise them.", "Branches are counted from the lowest at each wavevector.", "The phonons' mesh has 567 wavevectors, and a listed mode's share of the heat is that of all its equivalent wavevectors together. The modes nearest Γ also stand for the longer waves that the mesh misses, so their shares, and those of the lowest frequencies, depend on the mesh.", "Tunnelling between branches is in the conductivity, and is left out of the shares of the heat and of the medians.", "The 4f levels of Pr, which scatter phonons and hold heat in a real crystal, are left out.", "Wavevectors q are in the reciprocal axes of the conventional cell.", "Our tests of these vibrations against measurement had no crystal with a partly filled 4f shell in the core.", "The remaining notes are on the crystal's structure and ground state.", "Pr is calculated as trivalent, with its 4f electrons held in the core, so their moment and levels are left out. Its PAW file is pslibrary's, regenerated with an added f projector that was set by agreement with VASP.", "Pr's filled 4f level can really lie above the anions' bands, and narrow the gap greatly.", "The gap in r²SCAN is usually too narrow, unless a real 4f level lies inside it."], "caution": "Some of these results are doubtful; see the notes after them.", "values": {"conductivity_W_per_m_K": 2.9, "conductivity_by_axis_W_per_m_K": {"a": 3.3, "b": 2.5, "c": 2.7}, "principal_conductivities_W_per_m_K": [2.5, 2.7, 3.4], "isotopically_pure_conductivity_W_per_m_K": 2.9, "conductivity_in_100_nm_grains_W_per_m_K": 2.2, "conductivity_by_axis_within_one_100_nm_grain_W_per_m_K": {"a": 2.2, "b": 2.0, "c": 2.2}, "frequency_below_which_heat_is_carried_in_100_nm_grains_cm-1": {"50%": 66, "90%": 332}, "percent_of_heat_by_the_lowest_three_branches_in_100_nm_grains": 72, "lattice_thermal_diffusivity_mm2_per_s": 1.1, "isochoric_heat_capacity_MJ_per_m3_K": 2.63, "heat_carriers": {"median_free_path_nm": 24, "median_speed_km_per_s": 3.2, "median_lifetime_ps": 6.9, "percent_of_heat_capacity_that_carries_half_the_heat": 0.37}, "frequency_below_which_heat_is_carried_cm-1": {"50%": 53, "90%": 291}, "percent_of_heat_by_frequency_cm-1": {"0 to 50": 44, "50 to 100": 36, "100 to 150": 6, "150 to 200": 1, "200 to 250": 0, "250 to 300": 3, "300 to 350": 3, "350 to 400": 2, "over 400": 5}, "percent_of_heat_by_branch": {"1": 18, "2": 35, "3": 26, "4": 2, "5": 1, "6": 1, "7 to 48": 16}, "modes_that_carry_the_most_heat": [{"branch": 3, "at": "q = (1/9, 0, 0)", "equivalent_wavevectors": 2, "frequency_cm-1": 40, "speed_km_per_s": 6.0, "lifetime_ps": 29, "percent_of_heat": 5.6}, {"branch": 2, "at": "q = (1/9, 0, −1/9)", "equivalent_wavevectors": 2, "frequency_cm-1": 29, "speed_km_per_s": 3.8, "lifetime_ps": 58, "percent_of_heat": 4.4}, {"branch": 2, "at": "q = (0, 0, 1/9)", "equivalent_wavevectors": 2, "frequency_cm-1": 21, "speed_km_per_s": 3.7, "lifetime_ps": 57, "percent_of_heat": 4.1}, {"branch": 3, "at": "q = (0, 1/7, 0)", "equivalent_wavevectors": 2, "frequency_cm-1": 51, "speed_km_per_s": 6.3, "lifetime_ps": 14, "percent_of_heat": 3.8}, {"branch": 2, "at": "q = (1/9, 1/7, 0)", "equivalent_wavevectors": 4, "frequency_cm-1": 36, "speed_km_per_s": 3.4, "lifetime_ps": 24, "percent_of_heat": 2.9}, {"branch": 3, "at": "q = (0, 0, 1/9)", "equivalent_wavevectors": 2, "frequency_cm-1": 33, "speed_km_per_s": 5.1, "lifetime_ps": 19, "percent_of_heat": 2.5}, {"branch": 3, "at": "q = (1/9, 1/7, 0)", "equivalent_wavevectors": 4, "frequency_cm-1": 64, "speed_km_per_s": 5.9, "lifetime_ps": 6.9, "percent_of_heat": 2.5}, {"branch": 2, "at": "q = (1/9, 0, 0)", "equivalent_wavevectors": 2, "frequency_cm-1": 23, "speed_km_per_s": 3.5, "lifetime_ps": 32, "percent_of_heat": 2.1}], "heat_capacity_weighted_anharmonic_linewidth_percent_of_frequency": 6.5, "cubic_forces_at_classical_thermal_displacements_percent_of_harmonic": 15, "four_phonon_percent_of_heat_carrying_phonons_scattering": 12, "tunnelling_percent_of_conductivity": 20}, "structure": {"cell": {"a": 5.813, "b": 6.146, "c": 5.827, "beta": 102.26}, "sites": [["Li", "4e", 0.1638, 0.1418, 0.1888], ["Pr", "4e", 0.2989, 0.57, 0.1984], ["O", "4e", 0.0733, 0.6305, 0.7961], ["O", "4e", 0.4084, 0.2386, 0.9838]], "relaxed_in": "r²SCAN", "starting_structure": "a calculated one from the Materials Project"}, "ground_state": {"method": "r²SCAN", "program": "our DFT code", "energy_above_hull_meV_per_atom": 0, "magnetic_order_without_4f_moments": "none"}, "notes_on_the_results": {"notes": ["The direction of the lowest principal value lies along b.", "The conductivity would be 11% higher without four-phonon scattering, and unchanged in the relaxation-time approximation.", "Our own correction for the longest sound waves, which phono3py's mesh samples poorly, gives 14% of the conductivity.", "The grains' walls are taken to scatter every phonon. The conductivity in grains includes 0.58 W/(m K) of tunnelling, which was calculated again with the walls' scattering added to the modes' widths. The values by axis within one grain include tunnelling.", "Tunnelling isn't calculated again for the mean values without four-phonon scattering and with one isotope of each element, but is held at 0.58 W/(m K).", "By the fitted force constants, the lowest optical mode at Γ is 110 cm⁻¹, moving the atoms mostly along a, with 96% of its kinetic energy on Pr; and the lowest mode of the waves that double the cell, at q = (1/2, 0, 0), is 63 cm⁻¹, moving the atoms mostly along c, with 84% of its kinetic energy on Pr and 11% on O. A mode can be low because its atoms are heavy, so these shares needn't show which atom is held most loosely.", "At 300 K its phonons are strongly damped. Heat then also shifts their frequencies, which is left out, and can change the value by a third or more.", "A separate calculation of its harmonic spectrum, by frozen waves, found no imaginary mode at its own wavevectors.", "The remaining notes are on the crystal's structure and ground state.", "Learned potentials relaxed some other structures of this formula and put them higher, and DFT didn't calculate them, so one may still be lower."]}, "run_times": {"this_property": ["Drawing of randomly displaced supercells: 2 s on 4 vCPUs (AMD EPYC).", "Our DFT code, r²SCAN single point, 58 runs: from 7 s (64 atoms, 2×2×2 k-mesh) to 19 s (80 atoms, 2×2×2 k-mesh) on 16 vCPUs (AMD EPYC), summing to 11 min.", "Our DFT code, r²SCAN single point, 32 runs: from 16 s (48 atoms, 6 k-points) to 25 s (80 atoms, 3 k-points) on 4 vCPUs (AMD EPYC), summing to 11 min.", "Our DFT code, r²SCAN DFPT permittivity and Born charges with their ground state (16 atoms, 48 k-points, 4×4×4 k-mesh for the field's response in a reduced basis, 128-point k-mesh for the sum of the electric susceptibility): 73 s on 16 vCPUs (AMD EPYC).", "phono3py and FourPhonon, phonon Boltzmann transport with three-phonon scattering and randomly sampled four-phonon processes, after a fit of force constants to given forces (16 atoms, 567 three-phonon q-points): 9.3 min on 16 vCPUs (AMD EPYC).", "Together these used 6.5 vCPU-hours."]}}